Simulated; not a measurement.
{"material": "amorphous SiO₂/largely crystalline HfO₂ with an oxide layer of 75% Ba and 25% B", "family": "dipole layers between amorphous silica and largely crystalline hafnia", "design": {"dopant": "B", "codopant": "Ba", "share": 75}, "added_cations_1e14_per_cm2": {"B": 1.81, "Ba": 5.44}, "method": "Learned potentials made this structure. NEP89 quenched the two films, and PET-MAD relaxed them, and then, with every mass set to 25 u, melted the middle of the stack at 5000 K, held it at 3200 K for 4.5 ps, cooled it to 1400 K in 9 ps and then to 100 K, and relaxed it. r²SCAN at 500 eV (PAW, Γ point, dipole correction) then relaxed it for up to 12 steps, towards 0.12 eV/Å. Atoms tagged 0 stayed where the potentials put them, and those tagged 2 moved as one body. The undoped stacks' and crystalline oxides' values were calculated beforehand in the DFT code, with the same PAW files. A threshold shift is the vacuum step of a blank, which is the same stack with a layer of HfO₂, less this stack's.", "check_against_measurements": "This method missed its check: for six elements, differences between mean shifts were 0.32 V off, where 0.25 was allowed and predicting no change gives 0.44. That supports a large change's direction, and not its size. The other quantities are unchecked. No measured shift was compared for B. No measured shift was compared for Ba.", "limits": "There is no silicon channel, gate metal or fixed charge, and the layer was put at the interface by hand. The potentials have no explicit long-range electrostatics. PET-MAD's energies favour large dipoles more than r²SCAN's do, so it probably exaggerates differences between layers. The slab's free faces can set its gap. The melt's height is fixed by an assumed volume for each oxide, which the added thickness mostly repeats.", "note": "This is one small glass. Its step scatters from glass to glass by 0.6 to 1.2 V, depending on the layer, so only the mean of many is a prediction. A state's shares are as the DFT code divides it among the atoms, and another division would give other shares.", "zero_of_the_shifts": "The blank only adds HfO₂ to HfO₂, which should shift nothing, yet its vacuum step lies 0.26 ± 0.05 V from that of the stack with no layer, for an unknown cause. So the zero of these shifts is unsure by about that much, and those from the blank were mostly more negative than the measured ones.", "threshold_shift_of_all_cells_V": {"mean": -1.201, "standard_error": 0.093, "cells": 127, "mean_from_the_stack_with_no_layer": -0.94}, "r2SCAN": {"vacuum_step_hafnia_less_silica_eV": 2.672, "slab_gap_eV": 1.542, "highest_filled_state_shares": {"O": 0.92, "Si": 0.0, "Hf": 0.03, "Ba": 0.04, "B": 0.0}, "lowest_empty_state_shares": {"O": 0.69, "Si": 0.3, "Hf": 0.0, "Ba": 0.01, "B": 0.0}, "threshold_shift_V": -4.349, "largest_force_left_eV_per_angstrom": 0.123, "dopants": {"B": {"effective_coordination_number": 2.86, "oxygen_bond_angstrom": 1.369, "share_of_its_oxygens_on_Si": 0.17, "share_of_its_oxygens_on_Hf": 0.67}, "Ba": {"effective_coordination_number": 4.48, "oxygen_bond_angstrom": 2.595, "share_of_its_oxygens_on_Si": 0.38, "share_of_its_oxygens_on_Hf": 0.58}}, "Si_O_Si_bridges": 46, "oxygens_on_one_Si": 4, "O_O_bonds": 0}, "structure_from_the_learned_potentials": {"cell_angstrom": [10.5, 10.5, 29.0], "elements": "O O O O Si O O Si Si Si O O Si O O O O Si Si O O O O O Si Si O Si O O O O O Si Si Si O Si Si Si Si O O O O O O Si O O O O O O O O O O Si Si Si O O Si O O Si O O O Si O O O Hf O O Hf O O O Hf O O Hf O Hf Hf O O O O Hf Hf Hf O O O Hf Hf O O O O O O O Hf Hf Hf Hf O O Hf Hf O O O O Hf O O Hf Hf O Hf O Hf O O O Hf O O O O O O Hf O O O O O Ba Ba Ba O B O O Ba Ba O O O Ba O O O B", "tags": "01001011111001110110111010011010100000000111001001101010000100000110111021211212122221222112111221122222221111111222111112112112121212122222121111111111111111111", "positions_angstrom": [[6.782, 2.084, 7.26], [9.0, 8.522, 10.536], [2.41, 1.189, 8.057], [6.141, 0.869, 5.02], [0.809, 6.231, 12.019], [6.708, 7.78, 6.288], [8.916, 5.903, 9.949], [0.117, 0.846, 11.24], [10.387, 5.279, 9.543], [5.584, 6.412, 10.807], [5.973, 4.824, 11.127], [4.824, 8.987, 5.141], [7.979, 6.825, 6.707], [5.148, 2.324, 11.726], [4.593, 6.242, 9.543], [0.958, 6.144, 10.376], [10.348, 5.186, 7.942], [2.593, 0.343, 9.459], [8.302, 7.391, 9.65], [9.706, 1.882, 7.662], [1.53, 0.933, 10.502], [8.328, 8.839, 13.288], [10.319, 3.793, 10.21], [5.014, 4.557, 7.457], [5.348, 0.83, 11.002], [10.426, 5.354, 6.326], [1.465, 5.712, 5.875], [9.974, 3.567, 11.867], [2.199, 9.322, 9.05], [2.702, 5.34, 8.152], [3.708, 4.496, 12.353], [10.083, 3.88, 5.77], [0.104, 2.108, 12.257], [9.359, 0.531, 8.497], [7.016, 2.098, 5.647], [4.957, 0.007, 5.748], [5.346, 5.989, 5.198], [6.513, 0.741, 8.117], [1.21, 9.049, 7.78], [5.143, 7.518, 5.808], [9.977, 2.309, 6.116], [8.42, 3.498, 12.037], [10.394, 10.002, 12.082], [0.32, 4.774, 12.588], [9.336, 6.486, 5.831], [7.905, 10.429, 8.136], [3.988, 0.362, 10.237], [2.366, 6.455, 7.025], [0.948, 1.643, 5.781], [6.05, 10.439, 12.053], [6.235, 1.234, 9.622], [7.331, 5.355, 6.896], [10.265, 7.344, 12.482], [8.602, 1.874, 5.307], [4.068, 3.658, 9.796], [1.222, 7.476, 7.571], [6.362, 3.542, 5.247], [3.753, 7.246, 6.671], [2.174, 0.802, 6.461], [3.667, 6.036, 12.92], [5.979, 4.816, 6.177], [10.334, 9.829, 8.056], [5.356, 10.391, 7.346], [4.13, 4.898, 8.773], [1.809, 9.721, 6.433], [2.24, 6.671, 12.567], [4.686, 3.781, 11.312], [3.577, 0.885, 5.641], [9.449, 0.969, 10.061], [3.843, 6.11, 14.498], [9.404, 8.689, 12.151], [8.545, 7.534, 8.026], [7.711, 5.686, 22.153], [9.434, 1.793, 20.306], [2.459, 6.805, 22.45], [2.42, 7.077, 20.332], [2.499, 4.357, 20.099], [9.461, 1.553, 22.451], [0.622, 9.822, 18.047], [7.709, 8.212, 21.961], [9.983, 0.53, 16.38], [4.209, 4.221, 23.55], [4.201, 2.964, 21.967], [5.96, 8.177, 23.913], [2.459, 1.556, 22.451], [7.755, 9.85, 18.176], [5.962, 6.803, 22.445], [4.209, 9.47, 23.548], [2.462, 5.371, 23.98], [5.982, 0.708, 16.3], [0.829, 4.538, 18.263], [0.706, 8.211, 21.964], [7.742, 8.477, 19.818], [2.533, 0.618, 18.57], [4.248, 3.258, 19.854], [5.963, 5.369, 23.974], [0.708, 2.962, 21.969], [1.968, 0.376, 16.464], [6.04, 0.551, 18.347], [5.961, 1.554, 22.45], [9.46, 2.926, 23.922], [2.457, 8.178, 23.919], [5.96, 0.118, 23.976], [2.461, 0.12, 23.978], [4.209, 0.439, 22.158], [7.709, 2.961, 21.966], [0.71, 1.86, 18.384], [9.489, 5.738, 18.483], [7.654, 3.245, 19.824], [0.739, 3.223, 19.868], [4.232, 8.556, 19.879], [5.95, 1.811, 20.213], [7.603, 4.616, 18.29], [0.71, 9.467, 23.548], [7.71, 9.466, 23.547], [9.461, 0.116, 23.978], [5.93, 4.365, 20.117], [4.135, 7.21, 18.431], [9.493, 9.621, 20.021], [9.371, 0.602, 18.596], [9.479, 7.079, 20.33], [7.711, 0.437, 22.16], [2.455, 5.841, 18.622], [5.996, 5.898, 18.503], [9.459, 8.175, 23.916], [0.676, 8.411, 19.84], [9.473, 4.297, 19.986], [7.712, 4.22, 23.546], [4.246, 4.644, 18.238], [9.459, 5.369, 23.976], [0.703, 7.069, 18.384], [0.711, 4.218, 23.553], [2.49, 1.808, 20.298], [5.959, 2.929, 23.918], [2.402, 9.612, 19.96], [0.711, 0.435, 22.158], [0.712, 5.684, 22.16], [2.459, 2.928, 23.923], [9.462, 6.802, 22.446], [4.201, 8.214, 21.964], [5.933, 6.337, 16.538], [4.209, 5.688, 22.159], [4.162, 1.943, 18.254], [7.862, 7.15, 18.32], [7.444, 0.545, 14.181], [7.696, 3.484, 9.632], [5.001, 3.25, 16.199], [5.997, 7.108, 20.263], [2.969, 5.426, 15.48], [2.542, 6.203, 16.481], [7.746, 1.898, 18.278], [4.115, 8.318, 16.168], [8.099, 7.246, 15.695], [4.836, 6.904, 12.149], [4.206, 9.898, 18.215], [6.79, 7.281, 10.227], [0.39, 3.374, 16.034], [2.76, 4.12, 15.292], [5.992, 9.61, 19.95], [9.508, 5.498, 16.5], [0.691, 0.049, 16.806]]}, "structure_after_r2SCAN": {"cell_angstrom": [10.5, 10.5, 29.0], "elements": "O O O O Si O O Si Si Si O O Si O O O O Si Si O O O O O Si Si O Si O O O O O Si Si Si O Si Si Si Si O O O O O O Si O O O O O O O O O O Si Si Si O O Si O O Si O O O Si O O O Hf O O Hf O O O Hf O O Hf O Hf Hf O O O O Hf Hf Hf O O O Hf Hf O O O O O O O Hf Hf Hf Hf O O Hf Hf O O O O Hf O O Hf Hf O Hf O Hf O O O Hf O O O O O O Hf O O O O O Ba Ba Ba O B O O Ba Ba O O O Ba O O O B", "tags": "01001011111001110110111010011010100000000111001001101010000100000110111021211212122221222112111221122222221111111222111112112112121212122222121111111111111111111", "positions_angstrom": [[6.782, 2.084, 7.26], [9.064, 8.527, 10.529], [2.41, 1.189, 8.057], [6.141, 0.869, 5.02], [0.99, 6.313, 11.963], [6.708, 7.78, 6.288], [8.979, 5.91, 9.95], [0.092, 0.871, 11.259], [10.45, 5.304, 9.545], [5.65, 6.433, 10.702], [6.017, 4.838, 11.017], [4.824, 8.987, 5.141], [7.979, 6.825, 6.707], [5.222, 2.349, 11.678], [4.626, 6.267, 9.461], [1.043, 6.202, 10.308], [10.348, 5.186, 7.942], [2.584, 0.35, 9.469], [8.37, 7.395, 9.652], [9.706, 1.882, 7.662], [1.48, 0.906, 10.476], [8.379, 8.691, 13.307], [10.44, 3.825, 10.214], [5.014, 4.557, 7.457], [5.365, 0.812, 11.001], [10.426, 5.354, 6.326], [1.465, 5.712, 5.875], [10.142, 3.68, 11.893], [2.215, 9.326, 9.03], [2.702, 5.34, 8.152], [3.81, 4.6, 12.32], [10.083, 3.88, 5.77], [0.121, 2.158, 12.237], [9.359, 0.531, 8.497], [7.016, 2.098, 5.647], [4.957, 0.007, 5.748], [5.346, 5.989, 5.198], [6.513, 0.741, 8.117], [1.21, 9.049, 7.78], [5.143, 7.518, 5.808], [9.977, 2.309, 6.116], [8.597, 3.808, 12.108], [10.346, 10.056, 12.121], [0.605, 4.828, 12.539], [9.336, 6.486, 5.831], [7.905, 10.429, 8.136], [3.968, 0.44, 10.222], [2.366, 6.455, 7.025], [0.948, 1.643, 5.781], [6.06, 10.317, 11.924], [6.214, 1.258, 9.589], [7.331, 5.355, 6.896], [10.422, 7.393, 12.414], [8.602, 1.874, 5.307], [4.035, 3.68, 9.804], [1.222, 7.476, 7.571], [6.362, 3.542, 5.247], [3.753, 7.246, 6.671], [2.174, 0.802, 6.461], [3.839, 6.155, 12.866], [5.979, 4.816, 6.177], [10.334, 9.829, 8.056], [5.356, 10.391, 7.346], [4.13, 4.898, 8.773], [1.809, 9.721, 6.433], [2.417, 6.793, 12.476], [4.73, 3.802, 11.296], [3.577, 0.885, 5.641], [9.433, 0.996, 10.055], [4.153, 6.319, 14.397], [9.44, 8.678, 12.167], [8.545, 7.534, 8.026], [8.238, 5.665, 22.04], [9.952, 1.785, 20.184], [2.986, 6.784, 22.337], [2.991, 7.077, 20.194], [3.0, 4.357, 20.036], [9.988, 1.533, 22.338], [1.13, 9.794, 17.961], [8.236, 8.191, 21.848], [10.583, 0.507, 16.251], [4.736, 4.2, 23.437], [4.728, 2.944, 21.854], [6.486, 8.157, 23.8], [2.986, 1.535, 22.338], [8.291, 9.845, 18.007], [6.488, 6.783, 22.332], [4.735, 9.45, 23.435], [2.989, 5.35, 23.867], [6.329, 0.573, 16.307], [1.373, 4.522, 18.159], [1.233, 8.191, 21.851], [8.26, 8.395, 19.658], [3.053, 0.599, 18.541], [4.738, 3.242, 19.765], [6.489, 5.349, 23.86], [1.234, 2.941, 21.856], [2.545, 0.231, 16.362], [6.525, 0.524, 18.364], [6.487, 1.533, 22.337], [9.987, 2.906, 23.808], [2.984, 8.157, 23.806], [6.486, 0.097, 23.863], [2.987, 0.099, 23.864], [4.736, 0.418, 22.044], [8.236, 2.941, 21.852], [1.248, 1.832, 18.276], [10.014, 5.706, 18.352], [8.201, 3.219, 19.715], [1.268, 3.22, 19.776], [4.764, 8.484, 19.772], [6.486, 1.794, 20.1], [8.171, 4.586, 18.21], [1.236, 9.446, 23.435], [8.237, 9.445, 23.433], [9.987, 0.096, 23.865], [6.449, 4.337, 19.965], [4.725, 7.202, 18.245], [9.992, 9.593, 19.914], [9.904, 0.579, 18.543], [9.946, 7.054, 20.162], [8.237, 0.416, 22.046], [2.984, 5.83, 18.536], [6.489, 5.792, 18.396], [9.986, 8.154, 23.803], [1.188, 8.391, 19.747], [10.017, 4.291, 19.872], [8.238, 4.199, 23.433], [4.696, 4.603, 18.166], [9.986, 5.348, 23.862], [1.22, 7.054, 18.289], [1.237, 4.198, 23.44], [3.009, 1.803, 20.197], [6.485, 2.908, 23.805], [2.9, 9.59, 19.881], [1.237, 0.414, 22.045], [1.239, 5.663, 22.046], [2.985, 2.908, 23.81], [9.988, 6.782, 22.333], [4.728, 8.193, 21.85], [6.385, 5.746, 16.365], [4.736, 5.667, 22.045], [4.667, 1.912, 18.177], [8.306, 7.115, 18.067], [8.314, 0.171, 15.117], [7.789, 3.389, 9.824], [5.543, 3.245, 16.101], [6.528, 7.074, 20.132], [3.458, 5.518, 15.428], [3.014, 6.26, 16.43], [8.278, 1.867, 18.133], [4.385, 8.595, 16.077], [8.358, 6.688, 15.397], [4.966, 6.992, 12.023], [4.71, 9.88, 18.198], [6.836, 7.294, 10.1], [1.028, 3.33, 15.998], [3.344, 4.207, 15.19], [6.546, 9.569, 19.846], [10.065, 5.344, 16.361], [1.257, -0.015, 16.732]]}, "run_times": ["melt and quench of 2 cells with the learned potential PET-MAD, 64 runs (161 atoms): 2,412 to 5,776 s each on 4 vCPUs (AMD EPYC, Intel Xeon).", "r²SCAN relaxation, 127 runs (161 atoms): 145 to 1,361 s each on 16 vCPUs (AMD EPYC, Intel Xeon).", "HSE06 single point, 4 runs (161 atoms): 415 to 1,049 s each on 16 vCPUs (AMD EPYC, Intel Xeon)."]}